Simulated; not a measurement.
{"formula": "Ca5ZnO6", "space_group": "C2/m", "property": "point defect", "of": {"defect": "Cl on O's site", "site": ["O", "8j", 0.2444, 0.3381, 0.7465]}, "method": {"name": "r²SCAN supercell at one k-point, searched from several starting structures in PBEsol, relaxed in VASP, given its energies by single points in our DFT code, corrected for its size, and set against HSE06's band edges", "program": "VASP 6.6.1 for the supercells' structures, with our DFT code for their energies, our DFT code for the band edges and the permittivity, and pydefect 0.10.1 for the correction", "known_error": "Twenty donors' levels were 0.15 eV from measured ones on average, but the seven deeper than 0.1 eV were 0.4 off and the worst 1.4; formation energies were 0.5 eV off for Schottky and Frenkel pairs, nearly all in halides, and a like calculation of neutral oxygen vacancies was 0.8 eV off. All those tests but the oxygen vacancies' had VASP's energies for the supercells, and not our DFT code's. The cells weren't relaxed again in our DFT code, which would usually change the energies only slightly."}, "notes": ["Charges from +1 to −1 were calculated, in a supercell of 72 atoms whose images lie 10.0 Å apart. There, at one mean-value k-point, away from Γ, VASP relaxed twelve defect structures with PBEsol, and then, with r²SCAN, the best at each charge that the defect held. A relaxation stops, often at its first step in the second functional, once it is predicted to gain under 4 meV more in the first or 8 meV in the second, and that gain is counted. One that runs out of steps may have up to 50 meV left. The size correction (after Kumagai and Oba) uses a static permittivity of 27 to 72 by axis. Of two sites it is on the one that is lowest at a charge of +1, by 0.13 eV in PBEsol. Its other charges were started only there, and on another site its levels may differ.", "The remaining notes are on the crystal's structure and ground state.", "The gap in r²SCAN is typically 20 to 30% too narrow, by our tests."], "caution": "Some of these results are doubtful; see the notes after them.", "structure": {"cell": {"a": 5.769, "b": 10.009, "c": 5.758, "beta": 109.37}, "sites": [["Ca", "2a", 0, 0, 0], ["Ca", "4g", 0, 0.3361, 0], ["Ca", "4h", 0, 0.1672, 0.5], ["Zn", "2d", 0, 0.5, 0.5], ["O", "4i", 0.2589, 0, 0.7417], ["O", "8j", 0.2444, 0.3381, 0.7465]], "relaxed_in": "r²SCAN", "starting_structure": "a calculated one from the Alexandria database"}, "values": {"host_band_gap_eV": 5.14, "stable_charges": [1, 0], "further_charges_may_be_stable": true, "transition_levels": [{"charges": "+1/0", "above_valence_band_eV": null, "below_conduction_band_eV": null}], "formation_energy_with_fermi_level_at_valence_band_top_eV": {"+1": -1.4, "0": null, "-1": 8.36}, "formation_energy_with_fermi_level_in_mid_gap_eV": 1.17, "growth_for_these_energies": {"favours_the_defect": "most", "chemical_potentials_from_elements_at_0_K_eV": {"Cl": -2.57, "O": -3.27}, "in_equilibrium_with": ["the phases into which the crystal would decompose, in its place", "elemental Zn", "solid CaO from the Materials Project", "solid ZnO from the Materials Project", "solid Ca₄OCl₆ from the Materials Project"]}, "unpaired_electrons": {"+1": 0, "0": 1}}, "ground_state": {"method": "r²SCAN", "program": "our DFT code", "energy_above_hull_meV_per_atom": 58, "magnetic_order": "none"}, "notes_on_the_results": {"notes": ["Aligned by the mean electrostatic potential, HSE06's valence-band top lies 0.73 eV below r²SCAN's, and its conduction-band bottom 0.24 eV above r²SCAN's, whose gap is 4.17 eV with the supercell's settings. Unless it is said below, a deep level stays put while those edges move, so its depth changes by that edge's shift.", "The formation energies and levels are from single points in our DFT code with r²SCAN, at the same k-point, on the structures that VASP relaxed: the perfect cell's and the defect's at charges of +1, 0 and −1, and also as the trapped electron distorts it. The elements' energies are our DFT code's too, as the chemical potentials are. The structures, the spins, the orbitals that decide which states count and the relaxation that follows a capture are VASP's. So are r²SCAN's own gap and band edges above.", "It isn't known whether the defect can turn negative.", "At a charge of +1, it has 1 Zn at 2.47 Å and 5 Ca at 2.59 to 2.70 Å, where O had 1 Zn at 2.30 Å and 5 Ca at 2.34 to 2.43 Å. At a charge of 0 the defect has the localised electron. 43% of its orbital is on one Zn, with 47% in all on six O nearby. The Zn's 5 bonds to O, of 2.19 to 2.37 Å, lengthen by between 0.13 and 0.28 Å.", "At a charge of −1 it or the atoms near it can rearrange, but the best such structure that was found misses being stable by 0.09 eV where it comes nearest: it has 5 Ca at 2.59 to 2.63 Å and 1 Zn at 2.67 Å, where O had 1 Zn at 2.30 Å and 5 Ca at 2.34 to 2.43 Å.", "These energies put the crystal 58 meV per atom above its competing phases of other formulas, so it is taken as level with them, which narrows the chemical potentials' range or fixes them.", "The following capture's numbers are only for information, and aren't settled, since the energy of one of its two charges isn't. At a charge of 0 the defect can capture a hole from the valence-band top, which frees 4.53 eV. The atoms then move, by 2.4 amu^½ Å in mass-weighted distance, and give 1.54 eV to phonons, so the emission peaks at 2.99 eV. Of that relaxation, 0.44 eV is the correction for the cell's size, mostly for the ions' polarisation beyond it. The motion and its forces are only those within the cell. By the forces that set off that motion, the phonons' mean energy is 50 meV, and so the Huang–Rhys factor is 31. That makes the band 0.65 eV wide at half its height in the cold, and 0.75 eV at 300 K. The two states' parabolas cross 1.5 eV up, which is the classical barrier to capture without light. Any error in HSE06's gap passes into these energies.", "At a charge of 0 the electron is loosely trapped. In our tests such ones came out up to 1.1 eV deeper than in HSE06, so that charge's energy and levels aren't settled.", "These numbers aren't settled, and are only for information. With the Fermi level at the valence-band top, the formation energy came out at 3.13 eV at a charge of 0. A localised carrier's energy is from an orbital of the distorted cell without it, and moves with its band edge from r²SCAN to HSE06. Counted from the valence-band top, the runs put the level (+1/0) at 4.53 eV.", "Cl₂ and O₂ are taken as no richer than at 1000 K and 1 bar, and all else is at 0 K. With the Fermi level less than 1.40 eV above the valence-band top its energy is below zero, so it would form until it had pushed the Fermi level back. No growth is in equilibrium with so unstable a crystal. Its own atoms' chemical potentials are on average 0.06 eV higher than those that are used, and one element's may be many times that, which would shift the formation energies, but not the levels.", "Only the nearest neighbours are listed, so longer bonds may be left out. HSE06 often makes so wide a gap too narrow, by a few tenths of an eV or, in the widest, by over 2 eV, so levels may lie further from one edge or both than is given, and one just inside the true gap may be missed. The edges' error also passes into the formation energies of charged states, and of those with a shallow or localised carrier."]}, "run_times": {"this_property": ["Our DFT code, r²SCAN single point, 6 runs: from 4 s (12 atoms, 4×4×4 k-mesh) to 3.7 min (72 atoms, 1 k-point, spin-polarised) on 4 vCPUs, summing to 9.2 min.", "Our DFT code, HSE06 single point with band energies (12 atoms, 36 k-points, bands at 4 k-points): 48 s on 16 vCPUs (AMD EPYC).", "Our DFT code, r²SCAN single point with band energies (12 atoms, 5×5×5 k-mesh, bands at 4 k-points): 12 s on 4 vCPUs (AMD EPYC).", "Our DFT code, r²SCAN DFPT Γ-point phonons, permittivity and Born charges with their ground state (12 atoms, 4×4×4 k-mesh, further k-points of its own for the field's response): 31 s on 16 vCPUs (AMD EPYC).", "pydefect, finite-size charge corrections, 19 runs: 2 to 4 s each on 4 vCPUs, summing to 43 s.", "Our DFT code, r²SCAN single point with band energies (12 atoms, 5×5×5 k-mesh, bands at 16 k-points): 22 s on 4 vCPUs (Intel Xeon).", "Its runs, timed or not, include those on the perfect crystal, and any on an element, but not those behind its hull of competing phases."]}}